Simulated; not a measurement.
{"formula": "In2(CN2)3", "space_group": "R-3c", "property": "infrared spectrum", "method": {"name": "r²SCAN, from the harmonic vibrations at Γ and the Born charges", "program": "dft", "known_error": "In our tests of r²SCAN on 200 measured infrared and Raman lines of 41 crystals, half of the frequencies were within 1.6% and nine in ten within 7%, soft ones worst, but no intensity was compared with a measurement."}, "notes": ["By symmetry, the optical modes are 5A1g + 11Eg, seen in Raman spectra alone; 5A2u + 10Eu, seen in infrared spectra alone; and 5A1u + 6A2g, seen in neither.", "Only a few kinds of bond are examined in naming a mode's motion, so it may also stretch others.", "The lines are at their harmonic, transverse frequencies. Stability away from Γ wasn't calculated. Intensities are areas, averaged over directions and for a mole of the formula as it's written. A relative one has the largest as 100, and is null where symmetry forbids the line. Brackets give the direction of the field that is absorbed. Only the main shares of the kinetic energy are given.", "The remaining notes are on the crystal's structure and ground state.", "The gap in r²SCAN is typically 20 to 30% too narrow, by our tests."], "structure": {"cell": {"a": 6.094, "c": 28.914}, "sites": [["In", "12c", 0, 0, 0.1638], ["C", "18e", 0.303, 0, 0.25], ["N", "36f", 0.0047, 0.3987, 0.9574]], "relaxed_in": "r²SCAN", "starting_structure": "a calculated one from the Alexandria database"}, "values": {"infrared_active_lines": 15, "strongest_line_cm-1": 2108, "its_intensity_km_per_mol": 10327, "total_intensity_km_per_mol": 15074, "highest_polar_longitudinal_frequency_cm-1": 2254, "lines": [{"frequency_cm-1": 57, "symmetry": "Eu (⊥ c)", "relative_intensity": 0, "raman_active": false, "kinetic_energy": "In 74%, N 26%"}, {"frequency_cm-1": 110, "symmetry": "A2g", "relative_intensity": null, "raman_active": false, "kinetic_energy": "In 75%, N 17%"}, {"frequency_cm-1": 115, "symmetry": "A1g", "relative_intensity": null, "raman_active": true, "kinetic_energy": "In 93%"}, {"frequency_cm-1": 134, "symmetry": "Eg", "relative_intensity": null, "raman_active": true, "kinetic_energy": "N 67%, C 26%", "motion": "shifts CN₂ groups"}, {"frequency_cm-1": 143, "symmetry": "A2u (∥ c)", "relative_intensity": 1, "raman_active": false, "kinetic_energy": "N 73%, C 22%", "motion": "shifts CN₂ groups"}, {"frequency_cm-1": 157, "symmetry": "Eg", "relative_intensity": null, "raman_active": true, "kinetic_energy": "In 86%"}, {"frequency_cm-1": 162, "symmetry": "A2g", "relative_intensity": null, "raman_active": false, "kinetic_energy": "N 61%, In 22%, C 17%", "motion": "shifts CN₂ groups"}, {"frequency_cm-1": 178, "symmetry": "Eg", "relative_intensity": null, "raman_active": true, "kinetic_energy": "N 68%, In 25%"}, {"frequency_cm-1": 179, "symmetry": "Eu (⊥ c)", "relative_intensity": 1, "raman_active": false, "kinetic_energy": "N 63%, C 26%", "motion": "shifts CN₂ groups"}, {"frequency_cm-1": 183, "symmetry": "A1u", "relative_intensity": null, "raman_active": false, "kinetic_energy": "N 93%", "motion": "turns CN₂ groups"}, {"frequency_cm-1": 199, "symmetry": "A1g", "relative_intensity": null, "raman_active": true, "kinetic_energy": "N 91%", "motion": "turns CN₂ groups"}, {"frequency_cm-1": 204, "symmetry": "Eg", "relative_intensity": null, "raman_active": true, "kinetic_energy": "In 75%, N 21%"}, {"frequency_cm-1": 223, "symmetry": "A1u", "relative_intensity": null, "raman_active": false, "kinetic_energy": "In 100%"}, {"frequency_cm-1": 225, "symmetry": "Eu (⊥ c)", "relative_intensity": 1, "raman_active": false, "kinetic_energy": "N 74%, In 15%"}, {"frequency_cm-1": 235, "symmetry": "Eu (⊥ c)", "relative_intensity": 5, "raman_active": false, "kinetic_energy": "N 68%, In 17%, C 15%"}, {"frequency_cm-1": 269, "symmetry": "Eg", "relative_intensity": null, "raman_active": true, "kinetic_energy": "N 68%, C 29%", "motion": "shifts CN₂ groups"}, {"frequency_cm-1": 277, "symmetry": "A2u (∥ c)", "relative_intensity": 15, "raman_active": false, "kinetic_energy": "N 54%, In 29%, C 17%", "motion": "shifts CN₂ groups"}, {"frequency_cm-1": 320, "symmetry": "Eu (⊥ c)", "relative_intensity": 1, "raman_active": false, "kinetic_energy": "N 57%, C 33%", "motion": "shifts CN₂ groups"}, {"frequency_cm-1": 327, "symmetry": "Eg", "relative_intensity": null, "raman_active": true, "kinetic_energy": "N 86%", "motion": "turns CN₂ groups"}, {"frequency_cm-1": 359, "symmetry": "Eu (⊥ c)", "relative_intensity": 2, "raman_active": false, "kinetic_energy": "N 81%", "motion": "turns CN₂ groups"}, {"frequency_cm-1": 381, "symmetry": "A1g", "relative_intensity": null, "raman_active": true, "kinetic_energy": "N 57%, C 38%", "motion": "shifts CN₂ groups"}, {"frequency_cm-1": 399, "symmetry": "Eg", "relative_intensity": null, "raman_active": true, "kinetic_energy": "N 68%, C 29%", "motion": "shifts CN₂ groups"}, {"frequency_cm-1": 410, "symmetry": "A1u", "relative_intensity": null, "raman_active": false, "kinetic_energy": "N 60%, C 39%", "motion": "shifts CN₂ groups"}, {"frequency_cm-1": 412, "symmetry": "A2g", "relative_intensity": null, "raman_active": false, "kinetic_energy": "N 79%, C 19%", "motion": "turns CN₂ groups"}, {"frequency_cm-1": 420, "symmetry": "A2g", "relative_intensity": null, "raman_active": false, "kinetic_energy": "N 67%, C 32%", "motion": "shifts CN₂ groups"}, {"frequency_cm-1": 447, "symmetry": "A2u (∥ c)", "relative_intensity": 0, "raman_active": false, "kinetic_energy": "N 77%, C 23%", "motion": "turns CN₂ groups"}, {"frequency_cm-1": 644, "symmetry": "Eu (⊥ c)", "relative_intensity": 2, "raman_active": false, "kinetic_energy": "C 61%, N 38%", "motion": "bends CN₂ groups"}, {"frequency_cm-1": 645, "symmetry": "Eg", "relative_intensity": null, "raman_active": true, "kinetic_energy": "C 60%, N 39%", "motion": "bends CN₂ groups"}, {"frequency_cm-1": 649, "symmetry": "A2u (∥ c)", "relative_intensity": 0, "raman_active": false, "kinetic_energy": "C 55%, N 45%", "motion": "bends CN₂ groups"}, {"frequency_cm-1": 652, "symmetry": "A2g", "relative_intensity": null, "raman_active": false, "kinetic_energy": "C 54%, N 46%", "motion": "bends CN₂ groups"}, {"frequency_cm-1": 699, "symmetry": "Eu (⊥ c)", "relative_intensity": 2, "raman_active": false, "kinetic_energy": "C 58%, N 42%", "motion": "bends CN₂ groups"}, {"frequency_cm-1": 699, "symmetry": "Eg", "relative_intensity": null, "raman_active": true, "kinetic_energy": "C 57%, N 43%", "motion": "bends CN₂ groups"}, {"frequency_cm-1": 712, "symmetry": "A1u", "relative_intensity": null, "raman_active": false, "kinetic_energy": "C 54%, N 46%", "motion": "bends CN₂ groups"}, {"frequency_cm-1": 716, "symmetry": "A1g", "relative_intensity": null, "raman_active": true, "kinetic_energy": "C 53%, N 47%", "motion": "bends CN₂ groups"}, {"frequency_cm-1": 1347, "symmetry": "Eu (⊥ c)", "relative_intensity": 0, "raman_active": false, "kinetic_energy": "N 100%", "motion": "stretches C–N symmetrically"}, {"frequency_cm-1": 1355, "symmetry": "A1u", "relative_intensity": null, "raman_active": false, "kinetic_energy": "N 100%", "motion": "stretches C–N symmetrically"}, {"frequency_cm-1": 1369, "symmetry": "Eg", "relative_intensity": null, "raman_active": true, "kinetic_energy": "N 100%", "motion": "stretches C–N symmetrically"}, {"frequency_cm-1": 1375, "symmetry": "A1g", "relative_intensity": null, "raman_active": true, "kinetic_energy": "N 100%", "motion": "stretches C–N symmetrically"}, {"frequency_cm-1": 2035, "symmetry": "Eu (⊥ c)", "relative_intensity": 16, "raman_active": false, "kinetic_energy": "C 73%, N 27%", "motion": "stretches C–N antisymmetrically"}, {"frequency_cm-1": 2066, "symmetry": "Eg", "relative_intensity": null, "raman_active": true, "kinetic_energy": "C 71%, N 29%", "motion": "stretches C–N antisymmetrically"}, {"frequency_cm-1": 2108, "symmetry": "A2u (∥ c)", "relative_intensity": 100, "raman_active": false, "kinetic_energy": "C 73%, N 27%", "motion": "stretches C–N antisymmetrically"}, {"frequency_cm-1": 2257, "symmetry": "A2g", "relative_intensity": null, "raman_active": false, "kinetic_energy": "C 69%, N 31%", "motion": "stretches C–N antisymmetrically"}]}, "ground_state": {"method": "r²SCAN", "program": "dft", "energy_above_hull_meV_per_atom": 0, "magnetic_order": "none"}, "notes_on_the_results": {"notes": ["The Born charges, as means over directions and each element's atoms, are 3.91 for In, 1.56 for C and −2.08 for N. A line's dipole needn't follow from the mean Born charges, since their principal values run from 3.37 to 4.99 for In, from −0.15 to 4.88 for C and from −4.22 to −0.72 for N."]}, "run_times": {"this_property": ["r²SCAN DFPT Γ-point phonons, permittivity and Born charges with their ground state (22 atoms, 49 k-points, further k-points of its own for the field's response): 2.1 min on 4 vCPUs (AMD EPYC)."]}}